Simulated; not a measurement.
{"formula": "VRhGa2", "space_group": "Fm-3m", "property": "magnetic ground state among collinear orders", "method": {"name": "r²SCAN", "program": "dft", "known_error": "On metals of V to Ni other than oxides and halides in our tests, it told rightly whether a magnet has a net moment or is an antiferromagnet in 82 of 96, made strong magnets' net moments 14% too large on average, and gave moments to 13 of 22 that have no magnetic order. Its competing phases and elements may have used any of our builds. Put on one zero, their energies agreed within 0.13 meV per atom in nine of ten, but about one magnetic run in fifty ended in another state."}, "notes": ["The moments are spins alone, and a site's is that within a sphere whose radius is about 0.4 of its atom's shortest bond.", "The polarisation is averaged over about 0.1 eV.", "Moments that are too large can reverse the polarisation's sign, as they do in iron.", "In our tests r²SCAN made most magnetic metals' net moments too large, a few by over half. A weak moment can be several times too large, and even a large one may not be real."], "caution": "Some of these results are doubtful; see the notes after them.", "values": {"magnetic_order": "ferromagnetic", "kind_of_order_is_decided_in_this_method": true, "net_moment_μB_per_formula_unit": 2.66, "magnetisation_T": 0.55, "site_moments_μB": {"V": 2.2, "Rh": 0.16}, "spin_polarisation_at_fermi_level_percent": 25, "list_of_orders": [{"order": "parallel spins", "energy_meV_per_magnetic_atom": 0}, {"order": "spins opposed in 1/4 of the V–V pairs at 4.30 Å and half at 6.08 Å", "energy_meV_per_magnetic_atom": 81}, {"order": "spins opposed in half of the V–V pairs at 4.30 Å and all at 6.08 Å", "energy_meV_per_magnetic_atom": 144}, {"order": "spins opposed in 2/3 of the V–V pairs at 4.30 Å and none at 6.08 Å", "energy_meV_per_magnetic_atom": 185}]}, "structure": {"cell": {"a": 6.078}, "sites": [["V", "4a", 0, 0, 0], ["Rh", "4b", 0.5, 0.5, 0.5], ["Ga", "8c", 0.25, 0.25, 0.25]], "relaxed_in": "r²SCAN", "starting_structure": "a calculated one from the Alexandria database"}, "ground_state": {"method": "r²SCAN", "program": "dft", "energy_above_hull_meV_per_atom": 21}, "notes_on_the_results": {"notes": ["By their coarse meshes of k-points, the list's energies can be several meV off.", "This is the lowest state found from six collinear starts. The list's distances and energies, per V, are from rougher runs with fewer k-points, on the structure relaxed from parallel spins. With the two compared states relaxed and with the full k-points, the best other state of short period (spins opposed in half of the pairs at 4.30 Å and all at 6.08 Å) lies 144 meV per V higher. An order that turns over less often, as with two layers up and two down, or unevenly, as with one spin in four, lies closer to parallel spins, at +81 meV per V in the rougher runs, but isn't counted as the best other state. The list leaves out further states, from +192 up."]}}